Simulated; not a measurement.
{"formula": "Li2MgSnS4", "space_group": "I-4", "property": "spin–orbit splittings at the band edges", "method": {"name": "r²SCAN with spin–orbit coupling", "program": "dft", "known_error": "In our tests on 11 semiconductors with no atom heavier than tellurium, r²SCAN's split-off energies were typically 5% under the measured ones (in Carrier and Wei, arXiv:cond-mat/0403409), while its gaps are usually too narrow, and its spin splittings have had only one test against measurement (Sakano et al., arXiv:1205.3005)."}, "notes": ["The bands, and so the gap, were made self-consistent with spin–orbit coupling, with no atom moved.", "The remaining notes are on the crystal's structure and ground state.", "The gap in r²SCAN is typically 20 to 30% too narrow, by our tests."], "structure": {"cell": {"a": 5.679, "c": 11.053}, "sites": [["Li", "2a", 0, 0, 0], ["Li", "2c", 0, 0.5, 0.25], ["Mg", "2b", 0, 0, 0.5], ["Sn", "2d", 0, 0.5, 0.75], ["S", "8g", 0.2439, 0.2535, 0.8751]], "relaxed_in": "r²SCAN", "starting_structure": "a calculated one, made by putting other elements into a structure from the Materials Project or the Crystallography Open Database and relaxing it with the learned potential PET-OMat"}, "values": {"r²SCAN_gap_without_the_coupling_eV": 3.01, "r²SCAN_gap_with_the_coupling_eV": 2.99, "valence_top_at": "Γ", "conduction_bottom_at": "Γ", "valence_split_off_energy_eV": 0.078, "valence_spin_splitting_meV": 0, "valence_spin_splitting_coefficient_α_eV_Å": "under 0.05", "conduction_spin_splitting_meV": 0, "conduction_spin_splitting_coefficient_α_eV_Å": "under 0.05"}, "ground_state": {"method": "r²SCAN", "program": "dft", "energy_above_hull_meV_per_atom": 0, "magnetic_order": "none"}, "notes_on_the_results": {"notes": ["Without the coupling, the valence edge at Γ has three levels within 53 meV. With it, the second pair of levels there lies 41 meV lower than the first, and the third 108 meV lower. That fits one threefold level which the crystal field has split, with a split-off energy of 78 meV, though the levels' orbitals weren't examined.", "Without the coupling, the conduction edge isn't a threefold level that lies clear of the other bands, so it gets no split-off energy.", "Spins at the valence edge: the band's two branches lie within 1 meV of each other. Near Γ they have no splitting that is linear in k, or one with a coefficient under 0.05 eV Å. The fit gives about 0.036, which is too small to be resolved here.", "Spins at the conduction edge: the band's two branches lie within 1 meV of each other. Near Γ they have no splitting that is linear in k, or one with a coefficient under 0.05 eV Å. The fit gives about 0.007, which is too small to be resolved here."]}, "run_times": {"this_property": ["r²SCAN+SOC single point with band energies (8 atoms, 4×4×4 k-mesh, with a search for the band edges over many further k-points): 7 s on 16 vCPUs (AMD EPYC)."]}}